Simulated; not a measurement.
{"formula": "ZrGa6Al", "space_group": "Cmmm", "property": "relaxed structure and formation energy", "method": {"name": "r²SCAN", "program": "dft", "known_error": "On alloys and other crystals with few anions or none in our tests, it missed measured formation enthalpies by 0.05 eV per atom and volumes by 1.5% on average. Its competing phases and elements may have used any of our builds. Put on one zero, their energies agreed within 0.13 meV per atom in nine of ten, but about one magnetic run in fifty ended in another state."}, "notes": ["A learned potential took the relaxation's first steps, and DFT finished it. No distortion of lower symmetry was looked for, except any that an order of spins or orbitals brings, so the crystal may be unstable against one.", "The hull is built from a list of measured and predicted phases of these elements, in the same method. Most of those were relaxed by a learned potential and then loosely by DFT, which in a few left the potential's cell as it was.", "In our tests the cohesive energies of 22 transition metals missed by 0.4 eV per atom on average, and a compound carries its elements' errors in proportion.", "The states at the Fermi level are averaged over about 0.1 eV.", "A label such as Ga1 counts that element's sites, in the structure's order.", "The formation energy is relative to ω-Zr (lower in r²SCAN than its usual form), α-Ga and fcc Al.", "Our list of phases has no other structure of this formula, so none was compared."], "structure": {"cell": {"a": 5.941, "b": 9.49, "c": 4.991}, "sites": [["Zr", "2a", 0, 0, 0], ["Ga", "4e", 0.25, 0.25, 0], ["Ga", "4h", 0.29, 0, 0.5], ["Ga", "4j", 0, 0.2062, 0.5], ["Al", "2b", 0.5, 0, 0]], "relaxed_in": "r²SCAN", "before_relaxation": {"source": "a calculated one from the Alexandria database", "space_group": "Cmmm", "cell": {"a": 5.982, "b": 9.797, "c": 4.918}, "sites": [["Zr", "2a", 0, 0, 0], ["Ga", "4e", 0.25, 0.25, 0], ["Ga", "4h", 0.2859, 0, 0.5], ["Ga", "4j", 0, 0.2173, 0.5], ["Al", "2b", 0.5, 0, 0]]}}, "values": {"formation_energy_eV_per_atom": -0.133, "energy_above_hull_meV_per_atom": 146, "cohesive_energy_eV_per_atom": 3.42, "band_gap_eV": 0.0, "states_at_fermi_level_per_eV_per_atom": 0.34, "unenhanced_sommerfeld_coefficient_mJ_per_K2_per_mol_of_atoms": 0.8, "density_g_per_cm3": 6.33, "volume_Å3_per_atom": 17.59, "magnetic_order": "none", "dimensions_of_bonding": 3, "is_polar": false, "nearest_neighbours_Å": {"Ga–Ga": 2.5, "Ga–Al": 2.79, "Zr–Ga": 2.8}, "neighbours": {"Zr": "12 Ga (4 at 2.80, 4 at 3.03 and 4 at 3.17 Å) and 2 Al at 2.97 Å", "Ga1": "2 Zr at 2.80 Å, 2 Al at 2.80 Å and 6 Ga (4 at 2.93 and 2 at 2.97 Å)", "Ga2": "5 Ga (1 at 2.50, 2 at 2.61 and 2 at 3.05 Å), 2 Al at 2.79 Å and 2 Zr at 3.03 Å", "Ga3": "10 Ga (2 at 2.61 and 8 at 2.93 to 3.08 Å, the nearest two 83° apart) and 2 Zr at 3.17 Å", "Al": "8 Ga (4 at 2.79 and 4 at 2.80 Å) and 2 Zr at 2.97 Å"}, "lowest_mixture_of_other_formulas": [{"formula": "ZrGa2Al", "space_group": "I4/mmm", "share_of_atoms": 0.5, "formation_energy_eV_per_atom": -0.557, "structure_is_from": "our own calculations"}, {"formula": "Ga", "share_of_atoms": 0.5}], "energy_above_that_mixture_meV_per_atom": 146}, "notes_on_the_results": {"notes": ["No lower state came from starting with parallel or opposed spins."]}, "run_times": {"relaxation_and_ground_state": ["The learned potential PET-MAD, first guess at the structure, which DFT may not use (8 atoms): 18 s on 4 vCPUs (AMD EPYC).", "r²SCAN single point, 9 runs (8 atoms): from 8 s (240 k-points, light settings) to 28 s (240 k-points, spin-polarised, light settings) on 4 vCPUs (Intel Xeon), summing to 2.3 min.", "r²SCAN single point, 5 runs (16 atoms, spin-polarised, light settings): from 6 s (120 k-points) to 13 s (144 k-points) on 16 vCPUs, summing to 42 s.", "r²SCAN relaxation, 2 runs (8 atoms): 9 s (256 k-points, 7 steps) and 9 s (600 k-points, 5 steps) on 16 vCPUs (AMD EPYC).", "r²SCAN single point with band energies (8 atoms, 360 k-points, bands at 274 k-points): 7 s on 16 vCPUs (AMD EPYC).", "Together these used 28 vCPU-minutes."]}}